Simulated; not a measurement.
{"formula": "Nb3Co5B2", "space_group": "P4/mbm", "property": "electric field gradients and quadrupole couplings", "method": {"name": "r²SCAN", "program": "dft", "known_error": "In our tests on 74 crystals, none a known magnet or with a U, 83 quadrupole couplings lay typically 10% from the measured ones, but small ones can be far off, and in four salts with nearly degenerate d orbitals Fe's Mössbauer splittings were mostly 1.6 to 3 times too large."}, "notes": ["The gradients are for atoms at rest. Vzz is the tensor's principal value of largest size. A coupling is the size of eQVzz/h, for the isotope's tabulated quadrupole moment Q (Stone, IAEA, INDC(NDS)-0833, 2021). A site's number counts its element's sites in the structure's order.", "The gradients are those of the magnetic state, whose order, uneven filling of the orbitals or slight distortion can give a site a gradient or an asymmetry that the structure's symmetry forbids. Where it makes a site's atoms differ, the largest is given. An NQR line leaves out the hyperfine field of that order, which would split it.", "The remaining notes are on the crystal's structure and ground state.", "r²SCAN puts the magnetic metals Cr, Fe and Co too low in energy beside many of their compounds, so one that has been made can seem unstable, most of all where that element is among its competing phases.", "r²SCAN can give a metal moments that are too large, or that the real one lacks, and can choose the wrong order."], "caution": "The crystal's structure or ground state is in some doubt; see the notes after the results.", "values": {"sites": {"Nb1": {"Vzz_1e21_V_per_m2": -1.73, "asymmetry": 0.0, "isotope": "93Nb", "quadrupole_coupling_size_MHz": 13.4, "highest_NQR_line_MHz": 2.24}, "Nb2": {"Vzz_1e21_V_per_m2": 3.12, "asymmetry": 0.43, "isotope": "93Nb", "quadrupole_coupling_size_MHz": 24.1, "highest_NQR_line_MHz": 3.96}, "Co1": {"Vzz_1e21_V_per_m2": 6.76, "asymmetry": 0.02, "isotope": "59Co", "quadrupole_coupling_size_MHz": 68.6, "highest_NQR_line_MHz": 14.7}, "Co2": {"Vzz_1e21_V_per_m2": 3.14, "asymmetry": 0.64, "isotope": "59Co", "quadrupole_coupling_size_MHz": 31.9, "highest_NQR_line_MHz": 6.53}, "B": {"Vzz_1e21_V_per_m2": 0.12, "asymmetry": 0.49, "Vzz_axis": "at right angles to c", "isotope": "11B", "quadrupole_coupling_size_MHz": 0.121, "highest_NQR_line_MHz": 0.063}}}, "structure": {"cell": {"a": 8.859, "c": 2.95}, "sites": [["Nb", "2a", 0, 0, 0], ["Nb", "4g", 0.1767, 0.6767, 0], ["Co", "2c", 0, 0.5, 0.5], ["Co", "8j", 0.0673, 0.2244, 0.5], ["B", "4g", 0.3815, 0.8815, 0]], "relaxed_in": "r²SCAN", "starting_structure": "a calculated one from the Materials Cloud three-dimensional crystals database, as copied in the data set Massive Atomic Diversity"}, "ground_state": {"method": "r²SCAN", "program": "dft", "energy_above_hull_meV_per_atom": 56, "magnetic_order": "ferromagnetic", "kind_of_order_is_decided_in_this_method": false}, "notes_on_the_results": {"notes": ["By Löwdin's projections, B's p orbital along the axis of Vzz holds 0.98 electrons, and the two across it 0.95 each on average. These counts move charge from anions to cations, so they compare only between sites with like neighbours, and to about 0.03 electron. In our tests an imbalance of under 0.2 electron followed the gradient poorly.", "At Nb1, Nb2, Co1 and Co2, a coarser mesh of k-points may change the gradient by up to a quarter, or by 0.04 × 10²¹ V/m² where it is small.", "The remaining notes are on the crystal's structure and ground state.", "The magnetic order is undecided, since the lowest states are too close to rank with confidence."]}, "run_times": {"this_property": ["r²SCAN single point with electric field gradients, 2 runs (20 atoms, spin-polarised): 61 s (352 k-points) and 75 s (750 k-points) on 16 vCPUs (AMD EPYC).", "r²SCAN single point (20 atoms, 384 k-points, spin-polarised): 79 s on 16 vCPUs (AMD EPYC).", "Together these used 57 vCPU-minutes."]}}